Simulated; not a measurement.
{"formula": "PdSO3", "space_group": "C2/m", "property": "refractive index and optical absorption", "method": {"name": "r²SCAN+rVV10 by independent particles, moved to HSE06's gap, without excitons, local fields, phonons or spin–orbit coupling", "program": "dft", "known_error": "In our tests on 54 crystals with direct gaps over 1.2 eV, it missed the refractive index measured below the gap by 3% on average, while Abbe numbers were about a quarter too high, and absorption near the edge was often only half the measured."}, "notes": ["The onsets share the error of HSE06's gap. We have no test on such crystals, and in our tests on nine compounds of Pd, Pt or Ir without moments, none an oxide, fluoride or chloride, HSE06 missed the measured gap by 0.3 eV on average, either way."], "caution": "Some of these results are doubtful; see the notes after them.", "structure": {"cell": {"a": 6.387, "b": 6.996, "c": 6.944, "beta": 116.46}, "sites": [["Pd", "4e", 0.25, 0.25, 0], ["S", "4i", 0.1629, 0, 0.3388], ["O", "4i", 0.1059, 0, 0.854], ["O", "8j", 0.2628, 0.1779, 0.2877]], "relaxed_in": "r²SCAN+rVV10", "starting_structure": "a calculated one from the Alexandria database"}, "values": {"refractive_index_at_long_wavelengths": 2.14, "electronic_permittivity": 4.59, "refractive_index_at_589_nm": 2.27, "refractive_index_at_589_nm_by_polarisation": {"at 53° from a": 2.05, "at 27° from c": 2.3, "along b": 2.43}, "birefringence_at_long_wavelengths": 0.3, "birefringence_at_589_nm": 0.388, "abbe_number": null, "onset_of_direct_absorption_at_1_per_μm_eV": 3.04, "onset_above_band_gap_eV": 0.76, "onset_of_direct_absorption_at_10_per_μm_eV": 3.46, "direct_absorption_at_589_nm_per_μm": 0, "efficiency_of_an_ideal_solar_cell_0.5_μm_thick_by_direct_absorption_percent": 7.2}, "ground_state": {"method": "r²SCAN+rVV10", "program": "dft", "energy_above_hull_meV_per_atom": 129, "magnetic_order": "none"}, "notes_on_the_results": {"notes": ["Every transition is moved up by 1.53 eV, which makes the least direct gap 2.28 eV, as in HSE06. That is also its band gap.", "The transition across r²SCAN+rVV10's least direct gap, at Γ, is forbidden or nearly so: its Kane energy 2|p|²/m is under 0.01 eV. The first transition at that point whose mean Kane energy is 1 eV or more lies 1.21 eV higher.", "Direct absorption that is under 1 per μm, but can still matter in a thick piece, begins at the least direct gap of 2.28 eV.", "Some polarisation reaches 1 per μm at 2.87 eV, and at 3.32 eV all of them do, a spread of 0.44 eV. The first polarisation lies along b and the last at 45° from c, 90° apart.", "Up to 9 eV, the mean ε₂, smoothed by 0.1 eV, has peaks of 4.2 at 3.7 eV, 4.7 at 4.8 eV and 4.3 at 5.6 eV.", "The mean index rises by 0.1149 from 656 to 486 nm, for an Abbe number of 11.0, which doesn't count, since the crystal absorbs at or near those wavelengths.", "Sunlight (AM1.5G) offers 9.3 mA/cm² above the band gap of 2.28 eV, of which a film 500 nm thick on a mirror, with no reflection at its front, absorbs 4.0. With only the radiative loss of a perfect absorber with that gap, a film's efficiency would be 7.2%. That is as uncertain as the absorption near the edge.", "The shift exceeds the gap that it corrects, so the strength of the absorption near the edge is uncertain. Local fields would lower the index and the absorption most for light polarised perpendicular to its layers. In our tests on four layered semiconductors, that index less the one within the layers was 0.2 to 0.6 too high, so a large birefringence may be half the real one, and a small one many times too small or of the wrong sign.", "The remaining notes are on the crystal's structure and ground state.", "Another structure of this formula, one from Alexandria in space group P2_1/m, lies 76 meV per atom below the crystal.", "In our tests on compounds of Rh, Ir, Pd, Pt or Au with oxygen or a halogen, so narrow a gap in r²SCAN+rVV10 was typically 45 to 65% narrower than HSE06's, which may itself be too wide."]}, "run_times": {"this_property": ["HSE06 single point with band energies (10 atoms, 128 k-points, bands at 1 k-point): 19 s on 16 vCPUs (AMD EPYC).", "r²SCAN+rVV10 single point with independent-particle optics (10 atoms, 243 k-points, 83 bands, k·p interpolation between the k-points): 81 s on 4 vCPUs (Intel Xeon).", "r²SCAN+rVV10 single point with independent-particle optics (10 atoms, 243 k-points, 1 k-point for the optics, 24 empty bands): 33 s on 4 vCPUs (Intel Xeon).", "Together these used 13 vCPU-minutes."]}}